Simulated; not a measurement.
{"formula": "Mo3Ir", "space_group": "Pm-3n", "property": "orbital make-up of the electronic states", "method": {"name": "r²SCAN, with Löwdin's projections of the states", "program": "our DFT code", "known_error": "In our tests on 61 crystals, our DFT code and VASP agreed within 0.05 eV on a centre and 1 point on a share nine times in ten, but another choice of orbitals often changes a share by 10 to 60% of itself, and typically moves a centre by 0.1 eV, or by 0.3 for an early metal's d and 0.7 for a metal's p."}, "notes": ["Our DFT code projects the states on free atoms' orbitals, made orthogonal by Löwdin's method, and our own script averages over energy, so counts and shares are approximate.", "A shell's centre is the mean energy of the middle 80% of its filled states, over all its element's atoms, and its marks are the means around their 10% and 90% points. Its count includes its share of the bonds, so a formally empty shell has one too.", "Energies are from the Fermi level, and states are counted down to −12 eV, or −17 for Mo 4d. A shell may have gaps between its marks, so its centre is a mean and needn't be a level. Weight in a distant band can pull a mark far out, and the centre too.", "Densities of states are of both spins, and are converged to about 5%, except beside narrow peaks and in dips. Those at the Fermi level are averaged over about 0.1 eV, so beside a steep edge they take in its tail.", "The rest of the states lies in shells that aren't named, such as most elements' outer s, or in no orbital, as between the atoms. Most metals' empty p shells aren't projected on, so their neighbours' counts and shares take in part of that weight.", "These states are calculated without spin–orbit coupling, which would split Ir 5d."], "values": {"filled_shells": {"Mo 4d": {"electrons_per_atom": 5.2, "centre_eV": -2.98, "lower_mark_eV": -5.5, "upper_mark_eV": -0.6}, "Ir 5d": {"electrons_per_atom": 7.8, "centre_eV": -3.89, "lower_mark_eV": -5.5, "upper_mark_eV": -1.2}}, "states_at_the_fermi_level_per_eV_per_atom": 1.1, "mean_states_per_eV_per_atom_in_ranges_from_the_fermi_level": {"−1.5 to 0 eV": 0.8, "−0.3 to 0 eV": 1.11, "0 to 0.3 eV": 1.09, "0 to 1.5 eV": 0.85}, "shares_at_the_fermi_level_percent": {"Mo 4d": 70, "Ir 5d": 25, "the rest": 5}, "states_at_the_fermi_level_per_eV_per_atom_of_its_element": {"Mo 4d": 1.02, "Ir 5d": 1.1}}, "structure": {"cell": {"a": 4.967}, "sites": [["Mo", "6c", 0.25, 0, 0.5], ["Ir", "2a", 0, 0, 0]], "relaxed_in": "r²SCAN", "starting_structure": "a calculated one from the Materials Project"}, "ground_state": {"method": "r²SCAN", "program": "our DFT code", "energy_above_hull_meV_per_atom": 75, "magnetic_order": "none"}, "notes_on_the_results": {"notes": ["Within 1.5 eV of the Fermi level the density of states, per eV and atom and averaged over about 0.1 eV, is highest (1.15) at −0.15 eV. It stays above half of that from −0.83 to +0.72 eV. Within 1.5 eV of the Fermi level it is lowest (0.47) at +0.85 eV."]}, "run_times": {"this_property": ["Our DFT code, r²SCAN single point with density of states (8 atoms, 7×7×7 k-mesh, 13×13×13 k-mesh for the density of states): 22 s on 4 vCPUs (Intel Xeon)."]}}